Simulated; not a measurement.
{"formula": "SrMgAlSn2", "space_group": "I-4m2", "property": "optical response and colour of a metal", "method": {"name": "r²SCAN", "program": "dft", "known_error": "In our tests on 21 metals, its reflectance near 633 nm missed the measured one by 4 percentage points in the median, but by 19 to 28 in copper, TiN and AuAl₂, and in an earlier test by 38 in VN."}, "notes": ["The spectrum is that of independent particles, without local fields or spin–orbit coupling. The free electrons' damping isn't calculated, but taken as 0.1 eV. The transitions between bands are smeared by 0.1 eV, and their lifetimes, which would smooth peaks and dips, are left out.", "A reflectance is a flat surface's at normal incidence, and the colour is that of its mirror reflection in daylight. They and ε are means over polarisations. The film is free-standing and has that mean ε, and the sunlight is AM1.5G. The sphere is far smaller than the wavelength, and a value for a range is a mean over photon energy.", "The lowest plasmon is taken as the first energy at which ε₁ rises through zero with an ε₂ under 2, or under 5 if that zero is sharp. The strongest peak of energy loss can lie far higher. Over 8 eV ε₁ often grazes zero, so the plasmon can be many eV wide, and another zero could have counted. Its energy hasn't been tested against measurement."], "structure": {"cell": {"a": 4.535, "c": 13.18}, "sites": [["Sr", "2a", 0, 0, 0], ["Mg", "2c", 0, 0.5, 0.25], ["Al", "2d", 0, 0.5, 0.75], ["Sn", "4e", 0, 0, 0.3824]], "relaxed_in": "r²SCAN", "starting_structure": "a calculated one from the Alexandria database"}, "values": {"unscreened_plasma_energy_of_free_electrons_eV": 4.24, "least_unscreened_plasma_energy_over_polarisations_eV": 3.22, "polarisation_of_plasmon_and_onset": "along c", "lowest_plasmon_eV": 12.21, "interband_onset_eV": null, "reflectance_percent": {"450 nm": 57, "550 nm": 56, "633 nm": 53, "650 nm": 53}, "permittivity_at_633_nm": {"ε1": 4.7, "ε2": 21}, "interband_ε2": {"0.5 eV": 22, "0.75 eV": 14, "1 eV": 15, "1.25 eV": 15, "1.5 eV": 19, "2 eV": 20, "3 eV": 21, "5 eV": 5.1}, "colour_CIELAB": {"L*": 79, "a*": -2, "b*": -2, "C*": 3}, "sunlight_absorbed_by_an_opaque_piece_percent": 46, "daylight_through_a_10_nm_film_percent": 20, "width_of_hyperbolic_range_eV": 0.0, "absorption_of_a_small_sphere_in_water_um2_per_um3": {"400 to 700 nm": 9.9, "700 to 1350 nm": 4.6}, "mean_interband_ε2_from_800_to_2500_nm": 16}, "ground_state": {"method": "r²SCAN", "program": "dft", "energy_above_hull_meV_per_atom": 62, "magnetic_order": "none"}, "notes_on_the_results": {"notes": ["The free electrons' plasma energy is 4.24 eV (3.2 across c and 5.8 along c). The plasmon is given for light polarised along c, where the crystal conducts best. That polarisation's ε₁ first rises through zero at 1.29 eV, but with an ε₂ of 31 that is too damped to count as a plasmon. The lowest zero that is sharp, or has little loss, is the plasmon at 12.21 eV.", "Up to 8 eV, the mean ε₂ of the transitions between bands has a local peak of 23 at 1.8 eV. For light polarised along c, the ε₂ of the transitions between bands is already over 1 at 0.3 eV, the lowest energy that is looked at, so no onset is given. A clear window, in which it stays under 1 just above the plasmon, is looked for only where the plasmon lies under 5 eV.", "At 633 nm, by axis, ε is 14 + 15i across c and −15 + 33i along c. Depending on the polarisation, it reflects 45% across c and 70% along c, a contrast of 25 points.", "Between 0.5 and 5 eV, a small sphere of it in water absorbs with its most prominent peak at 0.88 eV, where its cross-section for each volume is 8.3 μm² per μm³ and ε is −1.9 + 8.3i for the polarisation that absorbs most. By 5 eV that cross-section has risen further, to 77. The sphere's plasmon needs ε₁ near −3.5 and a small ε₂.", "From 1.69 eV to 3.02 eV, ε₁ is negative for one polarisation and positive for another, and that is the widest of several such stretches. But to count as hyperbolic it has to be larger in size than ε₂ in both, and no such range is 0.05 eV wide. Within that stretch it comes nearest at 2.31 eV, where ε is 12 + 22i across c and −13 + 25i along c."]}, "run_times": {"this_property": ["r²SCAN single point with independent-particle optics (5 atoms, 512 k-points, 69 bands, k·p interpolation between the k-points): 90 s on 4 vCPUs (Intel Xeon)."]}}